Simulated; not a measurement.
{"formula": "CuIn2S4", "space_group": "Fd-3m", "property": "electric field gradients and quadrupole couplings", "method": {"name": "r²SCAN", "program": "dft", "known_error": "In our tests on 74 crystals, 83 quadrupole couplings of various elements lay typically 10% from the measured ones, and within 25% four times in five, though small ones can be far off."}, "notes": ["The gradients are for atoms at rest. Vzz is the tensor's principal value of largest size. A coupling is the size of eQVzz/h, for the isotope's tabulated quadrupole moment Q (Stone, IAEA, INDC(NDS)-0833, 2021).", "Spin–orbit coupling is left out, which can move the gradients at and beside In. In our tests it moved some heavy elements' by next to nothing, and Bi's in Bi₂Se₃ by over half."], "caution": "Some of these results are doubtful; see the notes after them.", "structure": {"origin_choice": 2, "cell": {"a": 10.52}, "sites": [["Cu", "8a", 0.125, 0.125, 0.125], ["In", "16d", 0.5, 0.5, 0.5], ["S", "32e", 0.2512, 0.2512, 0.2512]], "relaxed_in": "r²SCAN", "starting_structure": "a calculated one from the Materials Project"}, "values": {"sites": {"Cu": {"Vzz_1e21_V_per_m2": 0.0}, "In": {"Vzz_1e21_V_per_m2": 0.35, "asymmetry": 0.0, "Vzz_axis": "along ⟨111⟩", "isotope": "115In", "quadrupole_coupling_size_MHz": 6.54, "highest_NQR_line_MHz": 1.09}, "S": {"Vzz_1e21_V_per_m2": 2.3, "asymmetry": 0.0, "isotope": "33S", "quadrupole_coupling_size_MHz": 3.86, "highest_NQR_line_MHz": 1.93}}}, "ground_state": {"method": "r²SCAN", "program": "dft", "energy_above_hull_meV_per_atom": 66, "magnetic_order": "none"}, "notes_on_the_results": {"notes": ["Among the atoms of In, Vzz lies along 4 different directions.", "By Löwdin's projections, In's p orbital along the axis of Vzz holds 0.51 electrons, and the two across it 0.53 each on average. These counts move charge from anions to cations, so they compare only between sites with like neighbours, and to about 0.03 electron. In our tests an imbalance of under 0.2 electron followed the gradient poorly.", "At S, a coarser mesh of k-points may change the gradient by up to a quarter, or by 0.04 × 10²¹ V/m² where it is small."]}, "run_times": {"this_property": ["r²SCAN single point with electric field gradients, 2 runs (14 atoms): 16 s (7×7×7 k-mesh) and 23 s (9×9×9 k-mesh) on 4 vCPUs (Intel Xeon).", "r²SCAN single point (14 atoms, 7×7×7 k-mesh): 16 s on 4 vCPUs (Intel Xeon).", "Together these used 3.7 vCPU-minutes."]}}